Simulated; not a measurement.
{"formula": "Y2SiO5", "space_group": "P2_1/c", "property": "point defect", "of": {"defect": "interstitial O"}, "method": {"name": "HSE06 supercell at one k-point, with the atoms held where r²SCAN left them after a search in PBEsol, and corrected for its size", "program": "VASP 6.6.1, with our DFT code for the band gap and the permittivities, and pydefect 0.10.1 for the correction", "known_error": "This sort of defect wasn't checked systematically, but donors' levels deeper than 0.1 eV were 0.3 eV from measured ones on average, and anion vacancies' 0.5 eV."}, "notes": ["Charges from +2 to −2 were calculated, in a supercell of 64 atoms whose images lie 9.6 Å apart. There, at one mean-value k-point, away from Γ, VASP relaxed 16 defect structures with PBEsol, and then, with r²SCAN, the best at each charge that the defect held. A relaxation stops, often at its first step in the second functional, once it is predicted to gain under 4 meV more in the first or 8 meV in the second, and that gain is counted. One that runs out of steps may have up to 50 meV left. The size correction (after Kumagai and Oba) uses a static permittivity of 12.0 to 13.8 by axis.", "Each charge's spin was chosen in PBEsol, at a k-point that splits degenerate levels, so a higher one may be the true one. Only its likeliest places were calculated, so a lower one may have been missed. Only the nearest neighbours are listed, so longer bonds may be left out.", "The remaining notes are on the crystal's structure and ground state.", "The gap in r²SCAN is typically 20 to 30% too narrow, by our tests."], "caution": "Some of these results are doubtful; see the notes after them.", "values": {"host_band_gap_eV": 6.52, "stable_charges": [2, 1, 0, -2], "transition_levels": [{"charges": "+2/+1", "above_valence_band_eV": 0.57, "below_conduction_band_eV": 5.95}, {"charges": "+1/0", "above_valence_band_eV": 0.9, "below_conduction_band_eV": 5.62}, {"charges": "0/-2", "above_valence_band_eV": 2.97, "below_conduction_band_eV": 3.55}]}, "structure": {"cell": {"a": 9.051, "b": 6.872, "c": 6.689, "beta": 106.13}, "sites": [["Y", "4e", 0.0268, 0.1253, 0.2325], ["Y", "4e", 0.3763, 0.1394, 0.0621], ["Si", "4e", 0.2995, 0.5884, 0.0277], ["O", "4e", 0.1153, 0.6352, 0.9922], ["O", "4e", 0.1139, 0.119, 0.94], ["O", "4e", 0.292, 0.0713, 0.3404], ["O", "4e", 0.3747, 0.0487, 0.728], ["O", "4e", 0.3961, 0.7188, 0.5216]], "relaxed_in": "r²SCAN", "starting_structure": "a calculated one from the Open Quantum Materials Database"}, "ground_state": {"method": "r²SCAN", "program": "our DFT code", "energy_above_hull_meV_per_atom": 12, "magnetic_order": "none"}, "notes_on_the_results": {"notes": ["VASP then ran HSE06 on five of the defect's structures and on the perfect cell, with the atoms held. Those are the states that were stable in r²SCAN or might become so, and the hybrid hasn't tested any other charge. The valence-band top is the perfect cell's highest level, moved by r²SCAN's step from its k-point to the true top, and the gap of 6.5 eV is HSE06's by our DFT code.", "As the Fermi level rises through the gap, the defect's charge goes from +2 to +1, then 0, then −2. (+2/+1) lies 0.57 eV above the valence-band top and 5.95 eV below the conduction-band bottom. (+1/0) lies 0.90 eV above the valence-band top and 5.62 eV below the conduction-band bottom. (0/−2) lies 2.97 eV above the valence-band top and 3.55 eV below the conduction-band bottom. It takes more than one electron at once (negative U), and there the charge −1 lies 0.18 eV higher.", "Counting from the valence-band top, the study from r²SCAN's energies, in the same gap, has (+2/+1) at 0.46 eV; (+1/0) at 1.06 eV; (0/−2) at 2.92 eV.", "At a charge of −2, it has 1 Si at 1.70 Å and 2 Y at 2.22 to 2.41 Å, and one O atom has moved 0.9 Å away from it. At a charge of 0, it has 1 O at 1.49 Å. At a charge of +1, with one unpaired electron and 54% of the atoms' spin on one O, it has 1 O at 1.40 Å. At a charge of +2, it has 2 O at 1.46 to 1.51 Å.", "At a charge of +1, HSE06 leaves a force of 1.6 eV/Å, net of any in the perfect cell, on an atom, so that state might gain up to some tenths of an eV by relaxing.", "In the study in r²SCAN, the last hole at a charge of +2 and +1 is bound hardly more deeply, if at all, than one that traps itself in the perfect crystal, which gains 0.96 eV with its self-interaction avoided. So it may belong or pass to the host, and those charges may not be stable. HSE06 often makes so wide a gap too narrow, by a few tenths of an eV or, in the widest, by over 2 eV, so levels may lie further from one edge or both than is given, and one just inside the true gap may be missed.", "The remaining notes are on the crystal's structure and ground state.", "The crystal lies 12 meV per atom above another structure of this formula, a measured one (COD 1542007) in space group C2/c."]}, "run_times": {"this_property": ["Our DFT code, r²SCAN single point (32 atoms, 24 k-points): 12 s on 4 vCPUs (AMD EPYC).", "Our DFT code, HSE06 single point with band energies (32 atoms, 18 k-points, bands at 2 k-points): 91 s on 16 vCPUs (AMD EPYC).", "Our DFT code, r²SCAN single point with band energies (32 atoms, 54 k-points, bands at 4 k-points): 13 s on 16 vCPUs (AMD EPYC).", "Our DFT code, r²SCAN DFPT Γ-point phonons, permittivity and Born charges with their ground state (32 atoms, 24 k-points, further k-points of its own for the field's response): 72 s on 16 vCPUs (AMD EPYC).", "pydefect, finite-size charge corrections, 19 runs: 2 to 3 s each on 4 vCPUs, summing to 50 s.", "Its runs, timed or not, include those on the perfect crystal, and the semilocal search for the defect's structures."]}}